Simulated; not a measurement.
{"subject": "InGaZnO₄ with I on 1.56% of the O sites (7.7×10²⁰ cm⁻³)", "series": ["Dopants on 1.56% of the O sites of InGaZnO₄ (7.7×10²⁰ cm⁻³)", "I on O in InGaZnO₄"], "host": {"name": "InGaZnO₄", "space_group": "R3m", "conventional_vectors_ang": {"a": [-1.655, 2.867, 0.0], "b": [3.311, 0.0, 0.0], "c": [0.0, 0.0, -25.765]}, "about": "Its lattice was relaxed beforehand in our DFT code, with r²SCAN. It's a crystal with its Ga and Zn in separate layers. Real IGZO has those mixed, and in transistors is mostly amorphous.", "conduction_edge_at": "Γ", "valence_edge_at": "0.33 of the way from Γ to Z"}, "cell": {"about": "One neutral dopant in a periodic cell with the undoped lattice, so the dopants form an ordered array, all of them substitutional, with no pairs, clusters or compensating defects. It doesn't show whether so much can be dissolved, or how much of it would be active in a real sample. In particular, one neutral dopant can't form a negative DX centre by taking another's electron.", "formula": "Zn16In16Ga16O63I", "nearest_dopants_apart_ang": 11.5, "vectors_ang": [[-6.621, 3.823, 8.588], [6.621, 3.823, 8.588], [0.0, 7.646, -8.588]]}, "structure": {"method": "r²SCAN in VASP 6.6.1 (our patched build), on a k-mesh of 3×3×3, through Γ, with our own optimiser. PBEsol first relaxed 9 starts with no symmetry in a cell of 63 atoms: the dopant on each of the 4 distinct sites, and on the best one or two, with its neighbours moved out or in, with a bond broken in either of two ways, and shaken. r²SCAN then relaxed the lowest few there, each with the symmetry that it nearly had, and the best once more with no symmetry and a bond stretched. The lowest, and up to three others that might be lower at this concentration, were then relaxed in this cell. A form with less symmetry is taken only if it's lower by about 0.03 eV. In r²SCAN, a dopant whose valence differs from the replaced atom's began with a moment, and unless one is given lost it, or was lower without it. A hybrid's own relaxation, which wasn't run, might trap a carrier that this leaves free.", "site": "O 3a, beside 1 Ga and 3 Zn", "point_group": "3m", "keeps_the_site's_symmetry": true, "dopant's_move_ang": 0.36, "bonds_ang": ["Zn 2.560", "Zn 2.560", "Zn 2.560", "Ga 2.646"], "the_replaced_atom's_bonds_ang": ["Ga 1.971", "Zn 1.993", "Zn 1.993", "Zn 1.993"], "atoms_near_the_dopant_ang": ["I 0.000 0.000 0.000", "Zn -2.184 1.261 -0.436", "Zn 0.000 -2.522 -0.436", "Zn 2.184 1.261 -0.436", "Ga 0.000 0.000 2.646", "O -1.638 0.946 2.386", "O 0.000 -1.892 2.386", "O 1.639 0.946 2.386", "O -1.749 1.010 -2.296", "O 0.000 -2.020 -2.296", "O 1.749 1.010 -2.296", "In 0.000 0.000 -3.249", "O 1.714 2.936 0.374", "O -1.686 -2.952 0.374", "O -1.714 2.936 0.374", "O -3.400 0.016 0.374", "O 1.686 -2.952 0.374", "O 3.399 0.016 0.374", "Zn -3.290 -1.900 -0.203", "Zn 0.000 3.799 -0.203", "Zn 3.290 -1.900 -0.203", "Ga 1.656 2.856 2.353", "Ga -1.645 -2.862 2.353", "Ga -1.656 2.856 2.353", "Ga -3.301 0.006 2.353", "Ga 1.645 -2.862 2.353", "Ga 3.301 0.006 2.353"]}, "lattice_strain": {"method": "r²SCAN in VASP 6.6.1 (our patched build): the doped cell's stress, less the undoped cell's and corrected for the plane waves' cutoff and the forces left on its atoms, over the host's stiffness. This is the strain that would free the cell, to first order, averaged over the dopant's orientations. It includes the free carriers' own effect. The bands below are at the undoped lattice, and the gap's further change is the undoped host's under this strain, in r²SCAN.", "known_error": "Against measured lattices, for 17 dopants in Si, Ge, diamond, GaAs, GaSb and two oxides, the median error in the strain over the dopants' density was 0.25 Å³, or 9%, with every sign right, which passed our check. In those oxides, Nb's in SrTiO₃ was 1% too large, and Sn's in In₂O₃ 37% too small. It has no layered host.", "mean_linear_strain_percent": 0.625, "by_axis_percent": {"across c": 0.329, "along c": 1.215}, "linear_strain_over_the_dopants'_density_ang3": 8.15, "gap's_further_change_eV": -0.087}, "bands": {"method": "Each method is a self-consistent run in VASP 6.6.1 (our patched build) on the structure above, with a Gaussian smearing of 0.08 eV and no spin–orbit coupling. Our own script unfolds its orbitals by projecting them on the host's Bloch states. A doped cell's band edge is where most of the weight of the host's edge state has gone, so the dopant's own states may lie in the gap beyond it. Where the dopant splits degenerate states, an edge or valley is the mean of those that fold onto one k-point of the cell. Changes are from the same cell with no dopant, and an edge's own shift is against the mean potential at the cores of the host's atoms beyond the dopant's neighbours. A share on an atom is that of the weight within all the atoms' spheres. Carriers count as free where over half of their orbital (or 35%, if that gives a whole number of them) lies on the host's few states nearest the edge, or nearly all on its nearest dozen, and the edge itself holds some. Two filled orbitals that share one such state evenly count as one. The plane waves reach 430 eV, with the PAW files Ga_d_GW, I_GW, In_d_GW, O_GW and Zn_GW. The undoped host's Fermi surface for that many carriers comes from fine k-meshes of its primitive cell, in the same method, at 0 K, and gives the rigid bands' values. The unfolded band's shift and slope at one pair of k-points then give the values with the dopant, and those with the same carriers in a uniform background in its place. Those points lie away from the array's Bragg planes, on HSE06's surface for the nearest of 0.5, 1, 2 or 3 carriers in the cell. An ordered array also slows an orbital just by mixing in the host's states that it folds nearby, as a random alloy wouldn't. So the slope is divided by that which the same mixture of up to 14 of the nearest would have in the rigid bands. The Fermi level and the edges keep the array's repulsion between those states, except among nearly level ones, whose mean is taken. The optical mass is ne²/ε₀ωp², with ωp unscreened, so a measured plasma edge lies lower by about √ε∞. It has no enhancement by phonons. None of these functionals has the carriers' dynamical screening, which narrows a real doped crystal's gap, and only the hybrid has part of their exchange. The absorption edge is the lowest vertical transition that the carriers don't block, whether or not it's allowed, with no excitons or band tails. The band that holds no carriers is taken to shift as its edge does. The array folds host states near the conduction edge onto each other, and the dopant's self-consistent potential mixes them. The scattering potential is the root-mean-square matrix element between those that first become nearly level, about 1.09 eV from the edge and 0.60 Å⁻¹ apart, times the cell's volume. Where a second band is nearly level at the same wavevector, the mean includes the element with it too, which may be zero by symmetry. In the Born approximation the rate of scattering between them goes as its square. It isn't a mobility, and says nothing of scattering between other states. It's left out where the dopant mixes them strongly with further levels. Levels are from the doped cell's valence edge, and their ranges are over the k-points that were run. The dopant's own are the states with over a quarter of their weight on it, within the energies that were looked at.", "known_error": "The masses missed our check against measured plasma energies: for 10 pairs of host and dopant, HSE06's median error was 32%, and the meta-GGAs' 19 to 34%. In HSE06, Mo in In₂O₃ got no mass, and counts as a miss. P in Ge was within 1%, Sn in In₂O₃ about 10% too light, C in GaAs 45% too heavy, and Nb in SrTiO₃ 65% too light. Two labs' masses for Al in ZnO themselves differ by a factor of 1.8. The rise of the absorption edge, or of the Fermi level over the valence edge, missed our check: for 10 donors in oxides and GaN, HSE06's was always above the measured one, by a median of 0.24 eV, or 82%, and the meta-GGAs' by 0.23 to 0.29 eV. It had the right order in 39 of the 41 pairs of one lab's samples that differ by over 0.05 eV. The gap's narrowing by carriers missed our check: for Si in β-Ga₂O₃ and Zn in GaAs, HSE06 gave only about 12% of that inferred from measurements, and the meta-GGAs about 5%. In our tests on F in ZnO and Al in Si, a cutoff of 620 eV with finer grids moved the meta-GGAs' change of gap, Fermi level and mass by at most 1%. For Al in 54 atoms of Si, a finer k-mesh moved HSE06's by 3%, 1% and under 1%. The array's shape matters. For 147 dopants in two shapes of cell, scaled to one concentration, r²SCAN's change of gap differed by a median of 0.012 eV (28% of it), and for one in ten by over 0.04 eV, or more than its own size. Between two shapes of cell, for 120 donors and acceptors in r²SCAN, the dopant's effect on the Fermi level differed by a median of 0.006 eV (2% of its depth), and for one in ten by over 0.04 eV (9%). Its effect on the mass differed by under 4% of the mass for nine in ten.", "r²SCAN, a meta-GGA": {"k_mesh": "3×3×3, through Γ", "spin": "It was run without spin.", "outcome": "Each dopant gives 1 free electron to the host's conduction band, or 7.7×10²⁰ cm⁻³.", "undoped_gap_eV": 1.746, "gap_change_eV": 0.0, "conduction_edge": {"shift_eV": 0.001, "weight_kept_percent": 97, "on_the_dopant_percent": 0.7}, "valence_edge": {"shift_eV": 0.002, "weight_kept_percent": 59, "on_the_dopant_percent": 17.0, "split_between": [{"shift_eV": -0.196, "weight_percent": 25}, {"shift_eV": 0.002, "weight_percent": 59}]}, "free_electrons": {"with_the_dopant": {"fermi_level_above_the_conduction_edge_eV": 1.021, "fermi_level_above_the_valence_edge_eV": 2.766, "absorption_edge's_rise_eV": 1.022, "optical_mass_in_electron_masses": 0.38, "unscreened_plasma_energy_eV": 1.67}, "undoped_in_a_uniform_background": {"gap_change_eV": -0.001, "fermi_level_above_the_conduction_edge_eV": 1.003, "absorption_edge's_rise_eV": 1.003, "optical_mass_in_electron_masses": 0.389, "unscreened_plasma_energy_eV": 1.65}, "undoped_with_rigid_bands": {"fermi_level_above_the_conduction_edge_eV": 1.0, "absorption_edge's_rise_eV": 1.001, "optical_mass_in_electron_masses": 0.39, "optical_mass_by_axis": {"across c": 0.388, "along c": 0.394}, "unscreened_plasma_energy_eV": 1.65, "states_at_the_fermi_level_per_eV_cm3": 1.5e+21}}, "band_at_the_fermi_surface": {"slope_over_the_undoped_band's": 1.03, "with_only_the_seven_nearest_put_down_to_the_array": 1.03, "with_the_array's_own_slowing": 1.02, "weight_kept_percent": 95, "on_the_dopant_percent": 1.4, "mostly_in_its_shell": "p", "on_the_replaced_atom_when_undoped_percent": 0.7}, "scattering_potential_for_electrons_eV_ang3": 12.0, "dopant's_own_levels": [{"shell": "p", "lies": "in the valence band", "mean_eV": -0.07, "range_eV": [-0.12, -0.04], "filled_percent": 100, "on_the_dopant_percent": 28}], "energies_looked_at_eV": [-1.4, 5.2]}, "TASK, a meta-GGA made for band gaps": {"k_mesh": "3×3×3, through Γ", "spin": "It was run without spin.", "outcome": "Each dopant gives 1 free electron to the host's conduction band, or 7.7×10²⁰ cm⁻³.", "undoped_gap_eV": 2.672, "gap_change_eV": -0.012, "conduction_edge": {"shift_eV": -0.045, "weight_kept_percent": 97, "on_the_dopant_percent": 0.7}, "valence_edge": {"shift_eV": -0.033, "weight_kept_percent": 70, "on_the_dopant_percent": 12.0, "split_between": [{"shift_eV": -0.243, "weight_percent": 14}, {"shift_eV": -0.033, "weight_percent": 70}]}, "free_electrons": {"with_the_dopant": {"fermi_level_above_the_conduction_edge_eV": 0.945, "fermi_level_above_the_valence_edge_eV": 3.606, "absorption_edge's_rise_eV": 0.936, "optical_mass_in_electron_masses": 0.386, "unscreened_plasma_energy_eV": 1.66}, "undoped_in_a_uniform_background": {"gap_change_eV": -0.023, "fermi_level_above_the_conduction_edge_eV": 0.925, "absorption_edge's_rise_eV": 0.905, "optical_mass_in_electron_masses": 0.398, "unscreened_plasma_energy_eV": 1.63}, "undoped_with_rigid_bands": {"fermi_level_above_the_conduction_edge_eV": 0.918, "absorption_edge's_rise_eV": 0.921, "optical_mass_in_electron_masses": 0.401, "optical_mass_by_axis": {"across c": 0.396, "along c": 0.413}, "unscreened_plasma_energy_eV": 1.62, "states_at_the_fermi_level_per_eV_cm3": 1.5e+21}}, "band_at_the_fermi_surface": {"slope_over_the_undoped_band's": 1.04, "with_only_the_seven_nearest_put_down_to_the_array": 1.04, "with_the_array's_own_slowing": 1.03, "weight_kept_percent": 96, "on_the_dopant_percent": 1.1, "mostly_in_its_shell": "p", "on_the_replaced_atom_when_undoped_percent": 0.7}, "scattering_potential_for_electrons_eV_ang3": 19.0}, "LAK, a meta-GGA made for gaps and bonding": {"k_mesh": "3×3×3, through Γ", "spin": "It was run without spin.", "outcome": "Each dopant gives 1 free electron to the host's conduction band, or 7.7×10²⁰ cm⁻³.", "undoped_gap_eV": 1.978, "gap_change_eV": 0.027, "conduction_edge": {"shift_eV": 0.016, "weight_kept_percent": 97, "on_the_dopant_percent": 0.7}, "valence_edge": {"shift_eV": -0.011, "weight_kept_percent": 63, "on_the_dopant_percent": 15.0, "split_between": [{"shift_eV": -0.212, "weight_percent": 21}, {"shift_eV": -0.011, "weight_percent": 63}]}, "free_electrons": {"with_the_dopant": {"fermi_level_above_the_conduction_edge_eV": 0.988, "fermi_level_above_the_valence_edge_eV": 2.992, "absorption_edge's_rise_eV": 1.017, "optical_mass_in_electron_masses": 0.383, "unscreened_plasma_energy_eV": 1.66}, "undoped_in_a_uniform_background": {"gap_change_eV": 0.01, "fermi_level_above_the_conduction_edge_eV": 0.973, "absorption_edge's_rise_eV": 0.984, "optical_mass_in_electron_masses": 0.393, "unscreened_plasma_energy_eV": 1.64}, "undoped_with_rigid_bands": {"fermi_level_above_the_conduction_edge_eV": 0.971, "absorption_edge's_rise_eV": 0.973, "optical_mass_in_electron_masses": 0.393, "optical_mass_by_axis": {"across c": 0.39, "along c": 0.399}, "unscreened_plasma_energy_eV": 1.64, "states_at_the_fermi_level_per_eV_cm3": 1.5e+21}}, "band_at_the_fermi_surface": {"slope_over_the_undoped_band's": 1.03, "with_only_the_seven_nearest_put_down_to_the_array": 1.02, "with_the_array's_own_slowing": 1.02, "weight_kept_percent": 95, "on_the_dopant_percent": 1.3, "mostly_in_its_shell": "p", "on_the_replaced_atom_when_undoped_percent": 0.7}, "scattering_potential_for_electrons_eV_ang3": 11.0, "dopant's_own_levels": [{"shell": "p", "lies": "in the valence band", "mean_eV": -0.09, "range_eV": [-0.14, -0.06], "filled_percent": 100, "on_the_dopant_percent": 27}], "energies_looked_at_eV": [-1.3, 5.5]}, "no_result": {"HSE06": "It wasn't run in this cell."}, "agreement": "The methods agree on the number of free carriers. At the undoped lattice the gap changes by no more than 0.01 eV in r²SCAN, and narrows in TASK, and widens in LAK. Against the rigid bands', the optical mass changes by no more than 8% in r²SCAN, TASK and LAK."}, "run_times": ["PBEsol relaxation of a doped cell in VASP, 9 runs (63 atoms): 242 to 629 s each on 8 vCPUs (AMD EPYC, Intel Xeon).", "r²SCAN relaxation of a doped cell in VASP, 3 runs (63 to 112 atoms): 3,687 to 6,723 s each on 32 vCPUs (AMD EPYC, Intel Xeon).", "r²SCAN bands of the doped cell in VASP (112 atoms): 1,416 s on 32 vCPUs (AMD EPYC).", "r²SCAN bands of the undoped cell in VASP (112 atoms): 1,329 s on 32 vCPUs (Intel Xeon).", "r²SCAN bands of the undoped cell with carriers in a uniform background in VASP (112 atoms): 1,928 s on 32 vCPUs (AMD EPYC).", "TASK bands of the doped cell in VASP (112 atoms): 2,475 s on 32 vCPUs (AMD EPYC).", "TASK bands of the undoped cell in VASP (112 atoms): 3,031 s on 32 vCPUs (AMD EPYC).", "TASK bands of the undoped cell with carriers in a uniform background in VASP (112 atoms): 2,335 s on 32 vCPUs (AMD EPYC).", "LAK bands of the doped cell in VASP (112 atoms): 1,693 s on 32 vCPUs (AMD EPYC).", "LAK bands of the undoped cell in VASP (112 atoms): 1,080 s on 32 vCPUs (Intel Xeon).", "LAK bands of the undoped cell with carriers in a uniform background in VASP (112 atoms): 1,717 s on 32 vCPUs (AMD EPYC).", "r²SCAN stress of the doped cell in VASP (112 atoms): 3,098 s on 32 vCPUs (AMD EPYC).", "r²SCAN stress of the undoped cell in VASP (112 atoms): 1,818 s on 32 vCPUs (AMD EPYC)."]}